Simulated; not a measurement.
{"formula": "LaYScZn", "space_group": "P4mm", "property": "plasma frequency and Fermi velocity", "method": {"name": "r²SCAN", "program": "The DFT code and BoltzTraP2 26.3.1", "known_error": "In our tests on 28 metals, its plasma frequencies missed the measured ones by 13% in the median and were mostly too high, most of all in the magnets Fe and FeSn, at 1.7 and 2.6 times the measured."}, "notes": ["BoltzTraP2 interpolated the bands from 255 irreducible k-points. The sums over the Fermi surface are at 300 K, without spin–orbit coupling. The plasma frequency is Drude's, unscreened. All electrons are taken to have one mean free path λ, which isn't calculated. Correlations that make electrons heavier are left out.", "These are the figures of the magnetic order that is given, and can change much with that order."], "caution": "The crystal's structure or ground state is in some doubt; see the notes after the results.", "values": {"plasma_frequency_eV": 3.68, "rms_fermi_velocity_1e5_m_per_s": 4.53, "resistivity_times_mean_free_path_1e-16_ohm_m2": 17.2, "lowest_plasma_frequency_eV": 0.73, "highest_plasma_frequency_eV": 4.48, "resistivity_times_mean_free_path_along_best_axis_1e-16_ohm_m2": 11.7, "resistivity_times_mean_free_path_along_worst_axis_1e-16_ohm_m2": 292}, "structure": {"cell": {"a": 3.545, "c": 8.474}, "sites": [["La", "1a", 0, 0, 0], ["Y", "1b", 0.5, 0.5, 0.3173], ["Sc", "1b", 0.5, 0.5, 0.7096], ["Zn", "1a", 0, 0, 0.5358]], "relaxed_in": "r²SCAN", "starting_structure": "a calculated one from the Alexandria database"}, "ground_state": {"method": "r²SCAN", "program": "dft", "energy_above_hull_meV_per_atom": 53, "magnetic_order": "antiferromagnetic"}, "notes_on_the_results": {"notes": ["The plasma frequency is 4.48 eV in the ab plane and 0.73 along c, with a root mean square of 3.68. On their own k-mesh, these sums have 0.67 states per eV and atom at the Fermi level.", "The resistivity times λ is 11.7 × 10⁻¹⁶ Ω m² in the ab plane and 292 along c, with a harmonic mean of 17.2.", "The remaining notes are on the crystal's structure and ground state.", "DFT often gives a metal weak moments that the real one lacks, so this one's may not be real."]}, "run_times": {"this_property": ["r²SCAN single point with band energies, 5 runs (8 atoms, 1,024 k-points, spin-polarised): from 35 s (bands at 45 k-points) to 62 s (bands at 320 k-points) on 16 vCPUs (AMD EPYC), summing to 4.0 min.", "BoltzTraP2, band interpolation and Boltzmann transport, 3 runs (8 atoms, 16 bands): from 6 s (45 irreducible k-points) to 6 s (255 irreducible k-points) on 4 vCPUs (Intel Xeon), summing to 18 s.", "Together these used 65 vCPU-minutes."]}}